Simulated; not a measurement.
{"film": "amorphous In–Ga–Zn oxide (In:Ga:Zn = 4:1:1)", "defect": "one added H", "series": "Added H atoms in amorphous In–Ga–Zn oxide (In:Ga:Zn = 4:1:1), from site to site", "method": "Plane-wave PAW DFT in our DFT code, at the one k-point (¼, ¼, ¼) and at the film's own fixed lattice. r²SCAN found the structures, with the middle of a smooth cutoff at 330 eV in the searches and then at 540 eV. HSE06, DD-PBE0 and HISS are single points at those structures, at 510 eV. DD-PBE0 has 1/ε∞ = 0.257 of exact exchange, by the film's calculated ε∞, and HISS is a double range-separated hybrid. An even number of electrons was relaxed without spin, and then tested for a lower magnetic state in r²SCAN, but in the hybrids only at saddles with a narrow gap. \"HSE06, relaxed\" is no single point, but has each structure converged again in HSE06. At each charge DFT relaxed starting structures about the site, and for a full shell that stayed there a learned potential proposed more. The lowest form at the site was taken, which needn't be the lowest in the cell. Where hops were searched, it then settled, step by step, into any lower minimum that it reaches with its electrons kept, either over less than 0.2 eV or, if that minimum is no hop away, by a way no higher than its lowest hop. Values are for the settled form unless they say otherwise. H was searched throughout one sphere, of radius 3.5 Å about an O, so its forms lie at different places. At +1 it's a hydroxyl. At −1 it was searched as H⁻ on metal, and separately as a hydroxyl beside two electrons that metals trap within 4.2 Å of the H, and a level takes the lower of those in each method unless it says otherwise. That second search mostly began by drawing two metals together as the O between them made way. It had no learned potential, hops or settling, so how fast its form arises is unknown, and charge 0 wasn't started from it. A formation energy has the Fermi level at the conduction edge, counts O from ½O₂ and H from ½H₂ at rest, and has Kumagai and Oba's correction for a charge's images. A level (q/q′) is the Fermi level at which those charges tie. Levels are counted from the same method's conduction edge in the perfect cell, with its atoms at rest, so a negative one is in the gap and a positive one in the band. That edge is at Γ, from a 2×2×2 mesh. Electrons that spread over more than a quarter of the atoms are the band's, and give no value. Atoms' shares and charges, lengths and harmonic wavenumbers are r²SCAN's. A free energy adds the ideal gas and three modes for each atom that comes or goes, and no other change in the film's vibrations or edges. To see whether the glass itself had relaxed, each full shell's form was undone, with any missing O put back in the best of up to 25 holes. A form one hop away wasn't, and may include such a gain. It's the end of one of the lowest few hops, and others may end lower. In, Ga and Zn count as bonded to O within 2.65, 2.35 and 2.5 Å, and to H within 2.45, 2.2 and 2.25. A bond to O is broken or made if it passes that by 0.15 Å on both sides. Coordinates are in Å from the O, the vacant site, the H or the middle of two H.", "film's_making": "The film is modelled by 7 cubic, periodic and stoichiometric cells of 174 atoms, with no surface and no hydrogen of their own. A learned potential cooled each from a melt, at 10 K/ps from 1,900 to 700 K, at no pressure. 1 more of this film's cells was dropped for beginning to crystallise. r²SCAN relaxed the cells to zero pressure, though a cube keeps a shear stress of about 1 GPa, and aged them: it put a vacancy (neutral, and +2) or a proton at each O, or a hydride beside each metal atom, relaxed, undid that and relaxed again, and kept any form that was over 0.04 eV lower with no O–O or metal–metal bond. A wider search can still find lower ones. A sputtered or ALD film isn't made so, and its structure may differ.", "known_errors": "At 34 sites r²SCAN's search was repeated with twice the effort and another seed. Of their 60 forms, 49 kept their energy within 0.05 eV. Seven came out lower, by up to 0.4 eV (about 30% of r²SCAN's gap), and four higher, by up to 0.75. Forms in five compositions were relaxed again in cells eight times as large, in r²SCAN at the lower cutoff and with no new search. Some bare vacancies then gave their electrons to the band, and fell by 0.4 to 1.5 eV (30% of r²SCAN's gap or more), so the small cell can hold forms that a film wouldn't. They were all three neutral ones whose filled level lay within 0.3 eV of the conduction edge, three of 13 from there to 0.7, and seven of nine at +1 within 0.6, but none of 13 deeper forms. With electrons kept at the defect, 39 levels moved by 0.05 eV (root mean square; 4% of that gap), and 81 formation energies by 0.06, but 20 others, in which more than five atoms move over 0.5 Å, by 0.18 (15%). At the same structures, 16 r²SCAN levels differed in VASP by 0.04 eV, and 40 formation energies by 0.07 (root mean squares; 3 and 5% of the gap). From each method's conduction edge, 29 levels lay on average 0.57 eV higher in r²SCAN than in the RPA with G₀W₀'s edge, and 0.40 higher in HSE06 (19 and 14% of G₀W₀'s gap). DD-PBE0's and HISS's differed from the RPA's by 2 and 5% of it (root mean squares), though their gaps are 17% wider. Those tests were made before the hydroxyl was searched at −1. With about twice the starts its energy stayed within 0.05 eV at 17 of 24 sites, fell at six, by up to 0.3 eV (about 25% of r²SCAN's gap), and rose at one, by 0.4. A site then also starts from the whole cell's other minima, which lowered about one in eight, by a median of 0.3 eV and up to 1.2. Others may be missed by as much. In cells eight times as large, 20 forms with two electrons trapped beside one H were relaxed again too. Five of the nine whose filled level lay over r²SCAN's conduction edge or within 0.3 eV of it gave them to the band, but none of 11 deeper ones. With their electrons kept, their levels moved by 0.05 eV (root mean square; 3% of r²SCAN's gap). With the hydroxyl, 13 r²SCAN levels differed in VASP by 0.02 eV (2% of the gap), and 11 lay on average 0.57 eV over the RPA's, HSE06's 0.36 over, DD-PBE0's 0.04 under and HISS's 0.06 over (19, 12, 1 and 2% of G₀W₀'s gap). The correction for images puts its whole charge at the H, which by a model of two point charges lowers its level by about 0.02 eV.", "lab_check": "We found no measured thermodynamic level or formation energy of this defect in an amorphous film, so those and their trends with composition are unchecked. r²SCAN and HSE06 make H a shallow donor in crystalline ZnO, In₂O₃ and β-Ga₂O₃, as H or muonium is observed to be, while DD-PBE0 and HISS put its (+1/−1) level 0.3 eV under β-Ga₂O₃'s conduction edge. In dense amorphous InGaZnO₄ each method makes the lowest H⁺ stabler than the lowest H⁻ up to the conduction edge, in all eight cells, and in HSE06 no neutral atom was stable at any of 58 sites, as measured carriers and muons imply. A hydroxyl beside two trapped electrons, which was searched after that check, is stabler than the cell's lowest H⁺ at the edge in one of them in DD-PBE0 and HISS, and in none in r²SCAN or HSE06. With no bar set, H⁻'s filled level there (at the 50 or so sites where it stood out from the valence band) was on average 27% shallower in HSE06 than a measured state that grows with H but may be OH's, and 3 to 6% deeper in HISS and DD-PBE0. Five of hydrogen's harmonic wavenumbers in crystalline ZnO and In₂O₃ were 5.3% from measured ones in r²SCAN (root mean square, with the stretches' anharmonicity taken out), which just misses our bar of 5%. HSE06's gap of amorphous InGaZnO₄ is 21% under measured ones, and DD-PBE0's and HISS's are 8 to 9% over.", "cell": {"atoms": "In48 Ga12 Zn12 O102", "side_Å": 13.18, "film's_density_g/cm³": 6.37}, "site": "cell 3, site 165, an O that was chosen at random, apart from its cell's others", "cell's_gap_eV": {"r²SCAN": 1.34, "HSE06": 2.36, "DD-PBE0": 3.12, "HISS": 3.26, "HSE06, relaxed": 2.43}, "calculated_static_permittivity_in_the_correction": 14.0, "charges": [{"charge": "+1", "starting_structures": "53, of which 17 went to another place or bonding", "hydrogen_is": "a hydroxyl", "hydrogen": [{"nearest_O_Å": 1.015, "next_O_Å": 1.57, "between_those_O_Å": 2.56, "nearest_O's_metals": "Zn at 2.05 Å (4 O), In at 2.16 Å (6 O), In at 2.16 Å (6 O)", "Bader_charge_e": 0.61}], "from_the_chosen_site_Å": 3.36, "film's_change": {"furthest_move": "In by 1.13 Å", "move_over_0.5_Å": "1 In, 3 O and 1 Zn", "bonds_broken": "4 In–O and 1 Zn–O", "bonds_made": "2 In–O and 2 Zn–O"}, "atoms_within_3.5_Å_xyz": "H 0.00 0.00 0.00; O 0.79 0.35 0.54; O -1.44 -0.27 -0.57; Zn -0.66 1.51 1.42; Zn -0.40 -1.31 -1.87; O 1.40 -0.32 -2.15; In 1.82 -1.23 1.59; In 2.47 0.98 -0.67; In -2.15 -1.44 0.98; O -0.02 -2.33 1.48; Zn -1.76 1.26 -1.80; O -1.48 -0.08 2.46; O -1.34 2.56 -0.11; O 2.37 -2.32 -0.24; O 1.78 2.96 -0.01", "H's_wavenumbers_cm⁻¹": [2745, 1163, 1092], "formation_energy_eV": {"r²SCAN": -1.13, "HSE06": -1.05, "DD-PBE0": -0.73, "HISS": -0.81, "HSE06, relaxed": -1.02}, "of_which_the_images'_correction_in_r²SCAN_eV": 0.09, "a_lower_form_one_hop_away": {"hop": "the proton moves to another O", "barrier_in_r²SCAN_eV": 0.57, "formation_energy_eV": {"r²SCAN": -1.29, "HSE06": -1.11, "DD-PBE0": -0.79, "HISS": -0.81, "HSE06, relaxed": -1.07}}}, {"charge": "0", "searched_without": "any start from the hydroxyl beside trapped electrons, which with one electron may be a form too, and the lowest", "starting_structures": "2, of which 2 gave electrons to the conduction band", "no_form": "r²SCAN found none here, and the hybrids weren't tried."}, {"charge": "−1", "searched_as": "H⁻ on metal", "starting_structures": "45, of which 13 gave electrons to the conduction band and 6 went to another place or bonding", "hydrogen_is": "H on metal", "hydrogen": [{"nearest_O_Å": 2.55, "its_metals": "Zn at 1.66 Å (3 O), In at 2.07 Å (5 O)", "Bader_charge_e": -0.45}], "from_the_chosen_site_Å": 2.34, "film's_change": {"furthest_move": "In by 1.47 Å", "move_over_0.5_Å": "4 In, 5 O and 2 Zn", "bonds_broken": "5 In–O and 2 Zn–O", "bonds_made": "4 In–O"}, "atoms_within_3.5_Å_xyz": "H 0.00 0.00 0.00; Zn -0.61 1.44 0.55; In -0.92 -1.70 -0.73; Ga 2.04 0.92 0.04; O -1.97 -0.95 1.31; O 0.88 2.40 -0.36; O 1.88 0.30 1.79; O 2.25 -0.22 -1.34; O -1.50 -0.51 -2.23; O -0.02 -2.82 0.72; O -2.44 1.88 0.72; In -0.45 -1.81 2.57; O 0.00 2.54 2.24", "H's_wavenumbers_cm⁻¹": [1417, 942, 682], "highest_filled_Kohn–Sham_level_with_over_8%_on_H,_where_near_or_over_the_valence_edge_eV": {"r²SCAN": -0.99, "HSE06": -1.86, "DD-PBE0": -2.61, "HISS": -2.67, "HSE06, relaxed": -1.94}, "formation_energy_eV": {"r²SCAN": 1.45, "HSE06": 1.25, "DD-PBE0": 0.9, "HISS": 0.67, "HSE06, relaxed": 1.2}, "of_which_the_images'_correction_in_r²SCAN_eV": 0.02}, {"charge": "−1", "searched_as": "a hydroxyl beside two trapped electrons", "starting_structures": "103, of which 72 gave electrons to the conduction band, 15 went to another place or bonding and 2 trapped their charge elsewhere in the film", "hydrogen_is": "a hydroxyl", "hydrogen": [{"nearest_O_Å": 0.977, "next_O_Å": 1.87, "between_those_O_Å": 2.78, "nearest_O's_metals": "Ga at 1.90 Å (4 O), Zn at 2.10 Å (5 O)", "Bader_charge_e": 0.57}], "trapped_electrons": {"of_the_highest_filled_level": "In with 4 O has 16% (and gains 0.53 e), In with 5 O has 16% (and gains 0.53 e)", "closest_of_those_metals": "In–In at 2.81 Å, against 3.26 in the perfect film"}, "from_the_chosen_site_Å": 1.65, "film's_change": {"furthest_move": "O by 1.62 Å", "move_over_0.5_Å": "2 O and 1 Zn", "bonds_broken": "3 In–O, 1 Ga–O and 1 Zn–O", "bonds_made": "1 In–O and 2 Zn–O"}, "atoms_within_3.5_Å_xyz": "H 0.00 0.00 0.00; O 0.11 0.89 0.39; O -0.63 -1.76 -0.07; Ga 1.03 1.89 -0.94; In -1.32 -0.95 1.83; O 1.30 0.56 -2.11; In -1.79 -0.96 -1.56; O -2.55 0.05 0.28; Zn -1.68 1.88 0.85; In 1.28 -2.40 0.30; O 0.68 -1.57 2.30; O 2.84 -0.93 0.34; In 2.26 -0.07 2.27; O -1.40 0.88 2.85; O 1.60 -2.51 -1.77; O -0.08 3.35 -0.99", "H's_wavenumbers_cm⁻¹": [3445, 1037, 838], "trapped_electrons'_Kohn–Sham_level_eV": {"r²SCAN": -0.3, "HSE06": -0.85, "DD-PBE0": -1.55, "HISS": -1.36, "HSE06, relaxed": -0.97}, "formation_energy_eV": {"r²SCAN": 1.58, "HSE06": 1.27, "DD-PBE0": 0.95, "HISS": 1.02, "HSE06, relaxed": 1.22}, "of_which_the_images'_correction_in_r²SCAN_eV": 0.07, "to_add_for_a_free_energy_eV": {"for its H, against 0.05 bar of H₂": {"100 °C": 0.45}}, "relaxed_at_+1,_in_r²SCAN_at_the_lower_cutoff": {"over_the_form_given_at_+1_eV": 0.79, "film's_furthest_atom_from_its_first_place_Å": 0.55}}], "level_(+1/−1)_from_the_conduction_edge_eV": {"r²SCAN": 1.29, "HSE06": 1.15, "DD-PBE0": 0.82, "HISS": 0.74, "HSE06, relaxed": 1.11}, "that_level_with_each_form_at_−1_eV": {"searched as H⁻ on metal": {"r²SCAN": 1.29, "HSE06": 1.15, "DD-PBE0": 0.82, "HISS": 0.74, "HSE06, relaxed": 1.11}, "searched as a hydroxyl beside two trapped electrons": {"r²SCAN": 1.36, "HSE06": 1.16, "DD-PBE0": 0.84, "HISS": 0.92, "HSE06, relaxed": 1.12}}, "that_level_with_the_lower_forms_one_hop_away_eV": {"r²SCAN": 1.37, "HSE06": 1.18, "DD-PBE0": 0.85, "HISS": 0.74, "HSE06, relaxed": 1.13}, "stable_charge_at_the_conduction_edge,_before_any_hop": {"r²SCAN": "+1", "HSE06": "+1", "DD-PBE0": "+1", "HISS": "+1", "HSE06, relaxed": "+1"}, "those_methods_agree_on_it": true, "notes": ["At charge +1, the film doesn't go back once the defect is undone, but in r²SCAN stays 0.11 eV over where it began.", "In the first form at −1, the film doesn't go back once the defect is undone, but in r²SCAN stays 0.40 eV over where it began."], "note_on_the_runs": "A run of rough relaxations has up to four, with the time of all and the steps of the longest.", "run_times": ["rough r²SCAN relaxations of a search, in our DFT code, 32 runs (174 to 175 atoms): 46 to 631 s each on 8 vCPUs (AMD EPYC).", "relaxations with a learned potential, and not DFT, 2 runs (175 atoms): 6 to 8 s each on one shared H100.", "r²SCAN relaxation and single point, in our DFT code, 6 runs (174 to 175 atoms): 209 to 526 s each on 8 vCPUs (AMD EPYC, Intel Xeon).", "single points in HSE06, DD-PBE0, HISS, with the search for lower states, in our DFT code, 3 runs (174 to 175 atoms): 40 to 48 s each on one H200.", "HSE06 relaxation and single point, in our DFT code, 3 runs (174 to 175 atoms): 23 to 34 s each on one H200.", "r²SCAN force constants by finite differences, in our DFT code, 3 runs (175 atoms): 276 to 461 s each on 8 vCPUs (AMD EPYC).", "the molecule H₂ in each method, in our DFT code (2 atoms): 136 s on one H200.", "rough r²SCAN relaxations of a search, in our DFT code, 28 runs (174 to 175 atoms): 248 to 2,945 s each on 4 vCPUs (AMD EPYC, Intel Xeon).", "single points in HSE06, DD-PBE0, HISS, with the search for lower states, in our DFT code (175 atoms): 56 s on one H100.", "HSE06 relaxation and single point, in our DFT code (175 atoms): 32 s on one H100.", "single points in r²SCAN, HSE06, DD-PBE0, HISS, with the search for lower states, in our DFT code (174 atoms): 149 s on one H200.", "single points in HSE06, with the search for lower states, in our DFT code (174 atoms): 43 s on one H200."]}